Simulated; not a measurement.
{"formula": "BaSnO3", "space_group": "Pm-3m", "property": "the gap, split-off energies, and Rashba and valley splittings of an insulator", "method": {"name": "a study of the band edges with spin–orbit coupling, starting from the crystal as relaxed in r²SCAN", "program": "dft", "settings": {"functional": "r2SCAN"}, "run_in": "r²SCAN with spin–orbit coupling", "as_run": ["The DFT code calculated the crystal again in r²SCAN with spin–orbit coupling, self-consistently and with no atom moved."], "in_general": "The DFT code finds the band edges self-consistently with spin–orbit coupling, on the ground state's structure. A Rashba or other linear coefficient is half the slope at which the spins' branches part, from where time reversal joins them. In r²SCAN, split-off energies lie typically 5% under the measurements in Carrier and Wei (arXiv:cond-mat/0403409). One giant Rashba splitting matches Sakano's photoemission (arXiv:1205.3005). The gaps are too narrow. The DFT code gives the levels and spins. Our own scripts take their differences and slopes, and take the crystal field out of a split-off energy by Hopfield's model."}, "notes": ["The DFT code calculated the crystal again in r²SCAN with spin–orbit coupling, self-consistently and with no atom moved.", "The crystal has an inversion, which with time reversal keeps every level twofold, so no band's spins are split."], "structure": {"cell": {"a": 4.131}, "sites": [["Ba", "1a", 0, 0, 0], ["Sn", "1b", 0.5, 0.5, 0.5], ["O", "3c", 0, 0.5, 0.5]], "relaxed_in": "r²SCAN", "starting_structure": "a measured one from the Crystallography Open Database"}, "values": {"band_gap_with_spin–orbit_coupling_in_r²SCAN_in_eV": 1.57, "split-off_energy_of_the_valence_edge_in_r²SCAN_in_eV": 0.018, "spin_splitting_at_the_valence_edge_in_r²SCAN_in_meV": 0, "linear_coefficient_of_the_valence_edge's_spin_splitting_in_r²SCAN_in_eV_Å": 0, "share_of_Rashba's_pattern_in_the_valence_edge's_spins_in_r²SCAN_in_%": 0, "share_of_the_valence_edge's_spins_on_one_axis_in_r²SCAN_in_%": null, "overall_share_of_the_valence_edge's_spins_on_one_axis_in_r²SCAN_in_%": null, "split-off_energy_of_the_conduction_edge_in_r²SCAN_in_eV": null, "spin_splitting_at_the_conduction_edge_in_r²SCAN_in_meV": 0, "linear_coefficient_of_the_conduction_edge's_spin_splitting_in_r²SCAN_in_eV_Å": 0, "share_of_Rashba's_pattern_in_the_conduction_edge's_spins_in_r²SCAN_in_%": 0, "share_of_the_conduction_edge's_spins_on_one_axis_in_r²SCAN_in_%": null, "overall_share_of_the_conduction_edge's_spins_on_one_axis_in_r²SCAN_in_%": null, "valley_splitting_of_the_valence_edge_in_r²SCAN_in_meV": 0}, "notes_on_the_results": {"notes": ["Band gap with the coupling: 1.57 eV, indirect, from R to Γ, against 1.56 eV without it.", "Without the coupling, the valence edge at R is a threefold level. With it, the edge there is fourfold, counting spins, and a twofold level lies 18 meV lower, which is the split-off energy.", "Without the coupling, the conduction edge isn't a threefold level that lies clear of the other bands, so it gets no split-off energy."]}, "run_times": {"this_calculation": ["r²SCAN+SOC single point with band energies (5 atoms, 128 k-points, with a search for the band edges over many further k-points): 24 s on 4 vCPUs (Intel Xeon)."]}}